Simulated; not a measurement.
{"formula": "Ag2MgGeSe4", "space_group": "I-4", "property": "surface energy and band edges", "of": {"face": "(1 1 2)", "terminations": ["3 Se, with Ag2MgGe at 0.79 Å beneath it as cut", "Se, with Ag2MgGe at 2.37 Å beneath it as cut"]}, "method": {"name": "r²SCAN+rVV10 on a slab", "program": "dft"}, "notes": ["The cut parts a slightly buckled plane of atoms, and a face that ends in the whole plane can have very different values.", "The cut breaks 6.7 Ag–Se (2.62 to 2.67 Å) and 3.3 Mg–Se (2.56 Å) bonds per nm², for the two new faces together.", "The slab's two sides differ, so its energy and stress are their means, and any pair of numbers is in the order of the terminations.", "The slab is bare and stoichiometric. A learned potential (PET-OMat) chose its cut and starting positions, from which r²SCAN+rVV10 relaxed it, with its middle held.", "The remaining notes are on the crystal's structure and ground state.", "r²SCAN+rVV10 puts Cu's and Ag's filled d levels too high, so such a compound's gap is typically 0.6 to 1.1 eV too narrow, and can close."], "caution": "Some of these results are doubtful; see the notes after them.", "structure": {"cell": {"a": 5.997, "c": 11.311}, "sites": [["Ag", "2a", 0, 0, 0], ["Ag", "2c", 0, 0.5, 0.25], ["Mg", "2b", 0, 0, 0.5], ["Ge", "2d", 0, 0.5, 0.75], ["Se", "8g", 0.2252, 0.2665, 0.63]], "relaxed_in": "r²SCAN+rVV10", "starting_structure": "a calculated one from the Alexandria database", "slab": {"atoms": 48, "thickness_A": 20.4, "surface_cell": {"a": 7.07, "b": 8.48, "gamma": 90.0}}}, "values": {"mean_surface_energy_J_per_m2": null, "ionisation_energy_eV": null, "electron_affinity_eV": null}, "ground_state": {"method": "r²SCAN+rVV10", "program": "dft", "energy_above_hull_meV_per_atom": 29, "magnetic_order": "none"}, "notes_on_the_results": {"notes": ["More than 3.5 Å below the face, neighbouring atoms move 1.1 Å against each other as the slab relaxes, so it may no longer be a piece of this crystal. So its figures are unreliable, and none is given as a value."], "on_the_method": {"known_error": "None applies, since it gives no value."}}, "run_times": {"this_property": ["The learned potential PET-OMat, first guess at the structure, which DFT may not use (8 atoms): 7 s on 4 vCPUs (AMD EPYC).", "The learned potential PET-OMat, screening and relaxations of candidate slabs, 5 runs (at most 128 atoms): from 73 s (1 face) to 7.9 min (14 faces) on 16 vCPUs (AMD EPYC), summing to 14 min.", "r²SCAN+rVV10 single point, 35 runs: from 12 s (16 atoms, 96 k-points) to 7.4 min (96 atoms, 28 k-points, cell with vacuum) on 16 vCPUs (AMD EPYC), summing to 61 min.", "r²SCAN+rVV10 single point, 6 runs: from 17 s (8 atoms, 128 k-points) to 49 s (16 atoms, 80 k-points) on 4 vCPUs (AMD EPYC), summing to 2.9 min.", "r²SCAN+rVV10 relaxation in a fixed cell, 7 runs (cell with vacuum): from 55 s (32 atoms, 8 k-points, 7 steps) to 4.6 min (80 atoms, 6 k-points, 9 steps) on 16 vCPUs (AMD EPYC), summing to 16 min.", "r²SCAN+rVV10 single point with band energies, 3 runs (cell with vacuum): from 1.9 min (48 atoms, 16 k-points, bands at 20 k-points) to 4.1 min (80 atoms, 12 k-points, bands at 14 k-points) on 16 vCPUs (AMD EPYC), summing to 8.0 min.", "r²SCAN+rVV10 single point with band energies, 2 runs (8 atoms, bands at 1 k-point): 9 s (75 k-points) and 11 s (5×5×5 k-mesh) on 4 vCPUs (AMD EPYC).", "HSE06 single point with band energies (8 atoms, 75 k-points, bands at 2 k-points): 35 s on 16 vCPUs (AMD EPYC).", "HSE06 single point (32 atoms, 6 k-points, cell with vacuum): 17 min on 16 vCPUs (AMD EPYC).", "Together these used 31 vCPU-hours.", "These runs were for 9 cuts of its faces together."]}}